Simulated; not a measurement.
{"formula": "PdRuF6", "space_group": "R-3", "property": "refractive index and optical absorption", "method": {"name": "r²SCAN by independent particles, moved to HSE06's gap, without excitons, local fields, phonons or spin–orbit coupling", "program": "dft", "known_error": "We have no test on magnets, and in our tests on 54 other crystals with direct gaps over 1.2 eV, it missed the refractive index measured below the gap by 3% on average."}, "notes": ["The onsets share the error of HSE06's gap. In our one test on a magnet of a 4d or 5d metal HSE06's gap was about 2 eV wider than the measured one, and in 44 magnetic insulators of 3d metals it missed by 0.7 eV on average.", "The remaining notes are on the crystal's structure and ground state.", "r²SCAN can choose the wrong magnetic order, or give one to a crystal that really has none."], "caution": "Some of these results are doubtful; see the notes after them.", "structure": {"cell": {"a": 5.048, "c": 14.259}, "sites": [["Pd", "3a", 0, 0, 0], ["Ru", "3b", 0, 0, 0.5], ["F", "18f", -0.0066, 0.3052, 0.579]], "relaxed_in": "r²SCAN", "starting_structure": "a calculated one, made by putting other elements into a structure from the Materials Project or the Crystallography Open Database and relaxing it with the learned potential PET-OMat"}, "values": {"refractive_index_at_long_wavelengths": 1.99, "electronic_permittivity": 3.96, "refractive_index_at_589_nm": 2.19, "refractive_index_at_589_nm_by_polarisation": {"across c": 2.15, "along c": 2.28}, "birefringence_at_long_wavelengths": 0.242, "birefringence_at_589_nm": 0.456, "abbe_number": null, "onset_of_direct_absorption_at_1_per_μm_eV": 2.37, "onset_above_band_gap_eV": 0.06, "onset_of_direct_absorption_at_10_per_μm_eV": 2.82, "direct_absorption_at_589_nm_per_μm": 0, "efficiency_of_an_ideal_solar_cell_0.5_μm_thick_by_direct_absorption_percent": 14.3}, "ground_state": {"method": "r²SCAN", "program": "dft", "energy_above_hull_meV_per_atom": 0, "magnetic_order": "antiferromagnetic", "kind_of_order_is_decided_in_this_method": false}, "notes_on_the_results": {"notes": ["Every transition is moved up by 1.77 eV, which makes the least direct gap 2.36 eV, as in HSE06. The band gap in HSE06 is 2.31 eV, and without phonons nothing is absorbed between the two.", "The transition across r²SCAN's least direct gap is forbidden or nearly so: its Kane energy 2|p|²/m is under 0.01 eV. No transition at that point up to 3.0 eV higher has a mean Kane energy of 1 eV.", "The polarisations' onsets lie close together: their spread, from where one reaches 1 per μm to where all do, is 0.06 eV.", "Up to 9 eV, the mean ε₂, smoothed, has 5 peaks, of which the lowest in energy and the most prominent are 5.7 at 3.1 eV, 3.1 at 3.9 eV, 3.7 at 6.7 eV and 2.8 at 8.5 eV.", "The mean index rises by 0.2429 from 656 to 486 nm, for an Abbe number of 4.9, which doesn't count, since the crystal absorbs at or near those wavelengths.", "Sunlight (AM1.5G) offers 8.8 mA/cm² above the band gap of 2.31 eV, of which a film 500 nm thick on a mirror, with no reflection at its front, absorbs 7.7. With only the radiative loss of a perfect absorber with that gap, a film's efficiency would be 14.3%. That is as uncertain as the absorption near the edge.", "The shift exceeds the gap that it corrects, so the strength of the absorption near the edge is uncertain. Where that absorption is strong, the index is uncertain too, even at long wavelengths. In a magnet one shift for all transitions is crude, and those within an ion's own shell, which colour many such crystals, are missing. Its magnetic order, with its orbitals, has less symmetry than the given structure, and so adds to any difference between polarisations. Domains, or warmth, would average that part out.", "The order of its spins splits polarisations that the given structure makes alike, so the spread of the onsets is unsure, and the birefringence may owe something to that order.", "The remaining notes are on the crystal's structure and ground state.", "The magnetic order is undecided, since the states that were compared may fill their orbitals differently.", "In its magnetic order, a distortion strains the crystal by up to 0.4% and shifts atoms by up to 0.02 Å, which is averaged out in the structure that is given.", "Without a U, the gap in r²SCAN of a compound with moments on an open d shell can be several times too narrow.", "The ground state leaves out spin–orbit coupling, which is strong on Ru, and can change or remove the moments, and with them the order and any gap."]}, "run_times": {"this_property": ["HSE06 single point with band energies (16 atoms, 32 k-points, bands at 1 k-point, spin-polarised): 33 s on 16 vCPUs (AMD EPYC).", "r²SCAN single point with independent-particle optics, 2 runs (16 atoms, 216 k-points, spin-polarised): 70 s (1 k-point for the optics, 41 empty bands) and 12 min (67 empty bands) on 16 vCPUs (AMD EPYC).", "Together these used 3.6 vCPU-hours."]}}